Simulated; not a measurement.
{"material": "Pm-3n Nb₃Sn(100) on P6₃/mmc Nb₄AlC₃(0001)", "family": "joints between two conductors", "design": {"substrate": "Nb4AlC3", "film": "Nb3Sn", "fit": 1}, "method": "One abrupt interface between two stoichiometric slabs in vacuum, at 0 K, with the film strained to the substrate. Each crystal was relaxed beforehand in r²SCAN+rVV10 in VASP. The learned potential PET-MAD ranked its faces and endings, and with D3 chose the arrangement, and but for a ferromagnet set the film's thinning and inner displacements and each slab's far face, which DFT holds as they are. r²SCAN+rVV10 in our DFT code (PAW, 480 eV, dipole correction) relaxed up to 6 Å on each side of the interface, and the same atoms of each slab alone, for up to three pairs of endings. The values are those of the pair with the highest work of separation less what its two cuts cost in the potential.", "check_against_measurements": {"summary": "The works were compared with published values for 30 pairs. The 6 pairs of solid elements, whose values rest on estimated surface energies, were 0.27 J/m² off (root mean square), but the 24 of a metal on a carbide, nitride or boride, mostly measured as liquid drops and then raised by 28% (the median by which the solid metals' calculated surface energies exceed their liquids' measured surface tensions), were 1.3 J/m² too high on average, and their differences hardly beat predicting none (1.15 against 1.26 J/m²). The work functions of 41 faces, nearly all of elements, were 0.31 eV off, and 0.11 eV too low on average. Works between other compounds, and the distance, are unchecked. About a fifth of the library was added after this comparison: most of its magnets, ordered alloys and semimetals, every crystal of over 24 atoms, and those with Pr, Nd or a noble gas.", "properties": {"work of separation": {"bar": "missed, with an error in a change of 1.18 J/m², against a bar of 0.45 and 1.44 for predicting no change", "least_change_taken_as_resolved": "1.45 J/m²"}, "contact potential": {"bar": "missed, with an error in a change of 0.41 eV, against a bar of 0.30 and 0.82 for predicting no change", "least_change_taken_as_resolved": "0.45 eV"}}}, "known_limit": "Where a line on other endings gives only their values, their warnings weren't printed. Such an ending may have a field, charge in its bands, next to no gap or rearranged atoms, as about half of those in a test of junctions did.", "warnings": ["Nothing tests whether the two crystals would react, or whether this interface could be grown. Other faces, endings or oxygen contents can give very different values."], "caution": "Some of these results are doubtful; see the notes after them.", "substrate": {"formula": "Nb4AlC3", "space_group": "P6_3/mmc", "lattice_lengths_A": [3.135, 3.135, 24.262], "face": "(0001)", "cells_in_the_ending": 1, "outer_planes_before_relaxing": "Al, Nb at 2.3 Å", "bare_work_function_eV": 4.32}, "film": {"formula": "Nb3Sn", "space_group": "Pm-3n", "lattice_lengths_A": [5.291, 5.291, 5.291], "face": "(100)", "cells_in_the_ending": 1, "outer_planes_before_relaxing": "Nb, Nb₂Sn at 1.3 Å, Nb at 2.6 Å", "bare_work_function_eV": 3.72}, "fit": "3 cells of Nb₃Sn(100) on 10 of Nb₄AlC₃(0001), with [010] along [1-100], in 85.1 Å² and 140 atoms; the film is strained by +2.6% and −1.2% in the plane and −0.4% along its normal", "values": {"work_of_separation_J_per_m2": 4.13, "shortest_distance_across_A": 2.44, "contact_potential_eV": -0.6}, "standard_errors": {"work_of_separation_J_per_m2": 0.2, "contact_potential_eV": 0.13, "shortest_distance_across_A": 0.03}, "definitions": {"work_of_separation_J_per_m2": "The energy to part the interface into two relaxed slabs, with the film still strained.", "shortest_distance_across_A": "The shortest distance between an atom of the substrate and one of the film.", "contact_potential_eV": "The film's work function less the substrate's, on the bare faces that join.", "standard_errors": "Rough allowances for tied endings, a field in a slab or charge in r²SCAN's bands. They aren't statistical, and leave out the method's own error."}, "search": ["the learned potential PET-MAD, with D3's dispersion, relaxed 32 placings of 4 pairs of endings, and has a work of separation of 4.17 J/m² for this one", "Nb₄AlC₃ ends, before relaxing and in one cell of its face, in Al, Nb at 2.3 Å", "Nb₃Sn ends, before relaxing and in one cell of its face, in Nb, Nb₂Sn at 1.3 Å, Nb at 2.6 Å"], "other_endings": ["in the same DFT with Nb₄AlC₃ ending in Nb, C at 1.2 Å, Nb at 2.5 Å and Nb₃Sn ending in Nb₂Sn, Nb at 1.3 Å, Nb₂Sn at 2.6 Å, which ranks 0.16 J/m² behind: contact potential −0.35 eV and work of separation 4.07 J/m²", "in the same DFT with Nb₄AlC₃ ending in Nb, C at 1.2 Å, Nb at 2.5 Å, which ranks 0.43 J/m² behind: contact potential −0.85 eV and work of separation 3.72 J/m²", "another pair of endings ties with the first, in this ranking or in the potential's alone, so its values could have come first"], "bonding": "shortest distance across 2.44 Å (Nb–Al, the film's atom first); contacts within 1.17 times their covalent radii and 0.7 Å of both atoms' shortest: Nb–Al 38.8 per nm² at 2.44–3.22 Å, Sn–Al 7.0 per nm² at 2.76–3.04 Å, Nb–Nb 4.7 per nm² at 3.39–3.44 Å", "structure": {"cell_A": [[0.0, 5.43, 0.0], [-15.676, 0.0, 0.0], [0.0, 0.0, 36.0]], "symbols": "Nb C Nb C Nb C Nb Al Nb C Nb C Nb C Nb Al Nb C Nb C Nb C Nb Al Nb C Nb C Nb C Nb Al Nb C Nb C Nb C Nb Al Nb C Nb C Nb C Nb Al Nb C Nb C Nb C Nb Al Nb C Nb C Nb C Nb Al Nb C Nb C Nb C Nb Al Nb C Nb C Nb C Nb Al Nb Nb Sn Nb Nb Nb Sn Nb Nb Nb Sn Nb Nb Nb Sn Nb Nb Nb Sn Nb Nb Nb Sn Nb Nb Nb Sn Nb Nb Nb Sn Nb Nb Nb Sn Nb Nb Nb Sn Nb Nb Nb Sn Nb Nb Nb Sn Nb Nb Nb Sn Nb Nb Nb Sn Nb Nb Nb Sn Nb", "substrate_atoms": 80, "positions_from_the_learned_potential_A": [[-12.54, 5.43, 6.54], [-10.97, 0.9, 7.65], [-12.54, 1.81, 9.02], [-12.54, 5.43, 10.32], [-10.99, 0.92, 11.66], [-12.56, 1.8, 12.99], [-12.58, 0.02, 14.22], [-10.36, 1.24, 16.38], [-14.11, 2.71, 6.54], [-12.54, 3.62, 7.65], [-14.11, 4.53, 9.02], [-14.11, 2.71, 10.32], [-12.56, 3.62, 11.67], [-14.1, 4.52, 12.98], [-14.11, 2.71, 14.18], [-11.77, 4.22, 16.53], [-9.4, 5.43, 6.54], [-7.84, 0.9, 7.65], [-9.4, 1.81, 9.02], [-9.4, 5.43, 10.32], [-7.84, 0.92, 11.67], [-9.42, 1.83, 12.97], [-9.45, 5.39, 14.02], [-7.85, 0.42, 15.96], [-10.97, 2.71, 6.54], [-9.4, 3.62, 7.65], [-10.97, 4.53, 9.02], [-10.97, 2.71, 10.32], [-9.41, 3.6, 11.65], [-11.05, 4.52, 12.94], [-11.0, 2.73, 14.15], [-9.32, 3.75, 16.36], [-6.27, 5.43, 6.54], [-4.7, 0.9, 7.65], [-6.27, 1.81, 9.02], [-6.27, 5.43, 10.32], [-4.68, 0.91, 11.66], [-6.26, 1.83, 12.97], [-6.22, 5.38, 14.03], [-5.34, 1.26, 16.38], [-7.84, 2.71, 6.54], [-6.27, 3.62, 7.65], [-7.84, 4.53, 9.02], [-7.84, 2.71, 10.32], [-6.27, 3.6, 11.66], [-7.84, 4.48, 12.94], [-7.84, 2.68, 14.21], [-6.39, 3.75, 16.37], [-3.13, 5.43, 6.54], [-1.57, 0.9, 7.65], [-3.13, 1.81, 9.02], [-3.13, 5.43, 10.32], [-1.57, 0.91, 11.67], [-3.12, 1.8, 12.99], [-3.1, 0.02, 14.22], [-1.3, 4.37, 16.44], [-4.7, 2.71, 6.54], [-3.13, 3.62, 7.65], [-4.7, 4.53, 9.02], [-4.7, 2.71, 10.32], [-3.12, 3.62, 11.67], [-4.63, 4.52, 12.95], [-4.68, 2.73, 14.15], [-3.94, 4.24, 16.53], [-15.67, 5.43, 6.54], [-14.11, 0.9, 7.65], [-15.67, 1.81, 9.02], [-15.68, 5.43, 10.32], [-14.11, 0.91, 11.67], [-0.0, 1.84, 12.96], [-0.0, 0.01, 14.13], [-14.4, 4.37, 16.44], [-1.57, 2.71, 6.54], [-15.68, 3.62, 7.65], [-1.57, 4.53, 9.02], [-1.57, 2.71, 10.32], [-15.67, 3.63, 11.68], [-1.58, 4.52, 12.98], [-1.57, 2.71, 14.18], [-0.01, 1.77, 16.34], [-5.24, 2.9, 29.15], [-5.24, 0.32, 29.15], [-2.63, 4.32, 29.46], [-2.63, 1.61, 28.15], [-3.95, 4.33, 26.77], [-1.3, 4.32, 26.77], [-5.24, 1.61, 26.62], [-2.63, 1.61, 25.39], [-5.24, 2.97, 24.09], [-5.24, 0.26, 24.09], [-2.63, 4.33, 24.09], [-2.6, 1.61, 22.79], [-3.92, 4.34, 21.46], [-1.29, 4.3, 21.46], [-5.18, 1.63, 21.48], [-2.61, 1.56, 19.98], [-5.24, 2.93, 18.79], [-5.14, 0.23, 18.89], [-2.59, 4.26, 18.91], [-2.65, 1.5, 17.12], [-0.02, 2.9, 29.15], [-0.02, 0.32, 29.15], [-13.08, 4.32, 29.46], [-13.08, 1.61, 28.15], [-14.4, 4.33, 26.77], [-11.76, 4.32, 26.77], [-0.01, 1.61, 26.62], [-13.08, 1.61, 25.39], [-0.02, 2.97, 24.09], [-0.02, 0.26, 24.09], [-13.08, 4.33, 24.09], [-13.11, 1.61, 22.79], [-14.41, 4.31, 21.46], [-11.78, 4.34, 21.47], [-0.01, 1.58, 21.42], [-13.09, 1.56, 19.98], [-0.01, 2.94, 18.79], [-0.01, 0.26, 18.72], [-13.11, 4.26, 18.91], [-13.06, 1.5, 17.12], [-10.47, 2.9, 29.15], [-10.47, 0.32, 29.15], [-7.85, 4.32, 29.46], [-7.85, 1.61, 28.15], [-9.18, 4.33, 26.77], [-6.53, 4.32, 26.77], [-10.46, 1.61, 26.62], [-7.85, 1.61, 25.39], [-10.47, 2.97, 24.09], [-10.47, 0.26, 24.09], [-7.85, 4.33, 24.09], [-7.85, 1.61, 22.82], [-9.2, 4.34, 21.49], [-6.51, 4.34, 21.49], [-10.52, 1.63, 21.48], [-7.86, 1.7, 20.27], [-10.47, 2.92, 18.79], [-10.56, 0.23, 18.9], [-7.85, 4.58, 18.91], [-7.85, 1.97, 17.85]], "relaxed_positions_A": [[-12.54, 5.43, 6.54], [-10.97, 0.9, 7.65], [-12.54, 1.81, 9.02], [-12.54, 5.43, 10.32], [-10.99, 0.91, 11.66], [-12.56, 1.8, 12.98], [-12.57, 0.02, 14.19], [-10.38, 1.26, 16.43], [-14.11, 2.71, 6.54], [-12.54, 3.62, 7.65], [-14.11, 4.53, 9.02], [-14.11, 2.71, 10.32], [-12.55, 3.61, 11.67], [-14.11, 4.54, 12.96], [-14.11, 2.72, 14.17], [-11.76, 4.22, 16.56], [-9.4, 5.43, 6.54], [-7.84, 0.9, 7.65], [-9.4, 1.81, 9.02], [-9.4, 5.43, 10.32], [-7.84, 0.9, 11.64], [-9.41, 1.82, 12.95], [-9.44, 5.39, 14.06], [-7.84, 0.48, 16.02], [-10.97, 2.71, 6.54], [-9.4, 3.62, 7.65], [-10.97, 4.53, 9.02], [-10.97, 2.71, 10.32], [-9.41, 3.6, 11.64], [-11.02, 4.52, 12.93], [-10.99, 2.73, 14.15], [-9.29, 3.78, 16.43], [-6.27, 5.43, 6.54], [-4.7, 0.9, 7.65], [-6.27, 1.81, 9.02], [-6.27, 5.43, 10.32], [-4.68, 0.91, 11.66], [-6.26, 1.82, 12.95], [-6.23, 5.39, 14.06], [-5.31, 1.27, 16.43], [-7.84, 2.71, 6.54], [-6.27, 3.62, 7.65], [-7.84, 4.53, 9.02], [-7.84, 2.71, 10.32], [-6.27, 3.6, 11.64], [-7.84, 4.49, 12.93], [-7.84, 2.68, 14.2], [-6.4, 3.78, 16.43], [-3.13, 5.43, 6.54], [-1.57, 0.9, 7.65], [-3.13, 1.81, 9.02], [-3.13, 5.43, 10.32], [-1.56, 0.9, 11.67], [-3.12, 1.8, 12.98], [-3.11, 0.02, 14.19], [-1.31, 4.37, 16.49], [-4.7, 2.71, 6.54], [-3.13, 3.62, 7.65], [-4.7, 4.53, 9.02], [-4.7, 2.71, 10.32], [-3.12, 3.61, 11.67], [-4.65, 4.52, 12.93], [-4.68, 2.72, 14.15], [-3.93, 4.23, 16.56], [-15.67, 5.43, 6.54], [-14.11, 0.9, 7.65], [-15.67, 1.81, 9.02], [-15.68, 5.43, 10.32], [-14.11, 0.9, 11.67], [0.0, 1.82, 12.96], [0.0, -0.0, 14.15], [-14.39, 4.36, 16.49], [-1.57, 2.71, 6.54], [-15.68, 3.62, 7.65], [-1.57, 4.53, 9.02], [-1.57, 2.71, 10.32], [-15.68, 3.63, 11.67], [-1.56, 4.54, 12.96], [-1.57, 2.72, 14.16], [-0.01, 1.79, 16.37], [-5.24, 2.92, 29.21], [-5.24, 0.34, 29.21], [-2.62, 4.34, 29.52], [-2.62, 1.63, 28.21], [-3.95, 4.34, 26.83], [-1.3, 4.34, 26.83], [-5.23, 1.62, 26.69], [-2.62, 1.63, 25.46], [-5.24, 2.98, 24.15], [-5.24, 0.27, 24.15], [-2.62, 4.34, 24.15], [-2.59, 1.62, 22.84], [-3.94, 4.37, 21.52], [-1.28, 4.32, 21.52], [-5.18, 1.66, 21.55], [-2.61, 1.57, 20.03], [-5.25, 2.98, 18.87], [-5.11, 0.27, 18.97], [-2.58, 4.27, 18.96], [-2.64, 1.53, 17.2], [-0.01, 2.92, 29.21], [-0.01, 0.34, 29.21], [-13.07, 4.34, 29.52], [-13.07, 1.63, 28.21], [-14.4, 4.34, 26.83], [-11.75, 4.34, 26.83], [-0.01, 1.62, 26.69], [-13.07, 1.63, 25.46], [-0.01, 2.98, 24.15], [-0.01, 0.27, 24.15], [-13.07, 4.34, 24.15], [-13.1, 1.62, 22.84], [-14.42, 4.32, 21.52], [-11.75, 4.37, 21.52], [-0.01, 1.59, 21.47], [-13.08, 1.57, 20.03], [-0.01, 2.96, 18.87], [-0.01, 0.29, 18.75], [-13.11, 4.27, 18.96], [-13.05, 1.52, 17.2], [-10.46, 2.92, 29.21], [-10.46, 0.34, 29.21], [-7.85, 4.34, 29.52], [-7.84, 1.63, 28.21], [-9.17, 4.34, 26.83], [-6.52, 4.34, 26.83], [-10.46, 1.62, 26.69], [-7.85, 1.63, 25.46], [-10.46, 2.98, 24.15], [-10.46, 0.27, 24.15], [-7.85, 4.34, 24.15], [-7.85, 1.63, 22.9], [-9.2, 4.36, 21.57], [-6.49, 4.36, 21.57], [-10.51, 1.66, 21.54], [-7.85, 1.74, 20.34], [-10.44, 2.97, 18.87], [-10.58, 0.27, 18.97], [-7.85, 4.62, 18.97], [-7.85, 1.99, 17.94]], "largest_force_eV_per_A": 0.048}, "notes_on_the_results": {"warnings": ["The interface has rearranged, moving an atom of Al in Nb₄AlC₃ by 2.0 Å. The work includes that, and another search could end elsewhere."]}, "run_times": ["structure search with the learned potential PET-MAD and D3 (140 atoms): 145 s on 16 vCPUs (Intel Xeon).", "r²SCAN+rVV10 relaxation of a slab in our DFT code, 7 runs (60 to 140 atoms): 104 to 2,614 s each on 16 vCPUs (AMD EPYC, Intel Xeon).", "r²SCAN+rVV10 single point of a slab in our DFT code, 7 runs (60 to 140 atoms): 16 to 172 s each on 16 vCPUs (AMD EPYC, Intel Xeon)."]}